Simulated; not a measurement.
{"formula": "MgZn2Mn3O8", "space_group": "P1", "property": "band gap and magnetic moments under pressure", "method": {"name": "r²SCAN+U (U = 1.7 eV on Mn), from cells of slightly less and more volume with the shape and atoms relaxed, at 0 K", "program": "dft", "known_error": "In our tests of r²SCAN on nine mostly stiff crystals without moments, the gap's dE/d ln V was on average 1.0 eV from the measured one and its dE/dP 7 meV per GPa, though a soft crystal's error per GPa can be many times that, and those tests say nothing of a magnet's slopes."}, "notes": ["The remaining notes are on the crystal's structure and ground state.", "In our tests on oxides, the gap in r²SCAN with a U missed measured ones by 0.5 eV on average, and was about as often too wide as too narrow.", "r²SCAN+U can choose the wrong magnetic order, or give one to a crystal that really has none."], "caution": "Some of these results are doubtful; see the notes after them.", "structure": {"cell": {"a": 5.072, "b": 5.503, "c": 5.897, "alpha": 63.13, "beta": 86.19, "gamma": 82.53}, "sites": [["Mg", "1a", 0, 0, 0], ["Zn", "1a", 0.4717, 0.2199, 0.6491], ["Zn", "1a", 0.5259, 0.7994, 0.3534], ["Mn", "1a", -0.0033, 0.7381, 0.718], ["Mn", "1a", 0.0041, 0.2722, 0.2707], ["Mn", "1a", 0.503, 0.5066, 0.0112], ["O", "1a", 0.133, 0.1105, 0.6086], ["O", "1a", 0.1679, 0.6066, 0.1221], ["O", "1a", 0.3014, 0.1216, 0.1416], ["O", "1a", 0.3533, 0.5757, 0.682], ["O", "1a", 0.6642, 0.4407, 0.3306], ["O", "1a", 0.7008, 0.8926, 0.8517], ["O", "1a", 0.8544, 0.3875, 0.9319], ["O", "1a", 0.861, 0.9374, 0.3553]], "relaxed_in": "r²SCAN+U (U = 1.7 eV on Mn)", "starting_structure": "a calculated one from the Materials Project"}, "values": {"gap_slope_with_pressure_meV_per_GPa": 4.2, "gap_slope_with_log_volume_eV": -0.59, "least_direct_gap_slope_with_log_volume_eV": null, "log_moment_slope_with_log_volume": 0.26, "hydrostatic_bulk_modulus_GPa": 140}, "ground_state": {"method": "r²SCAN+U", "program": "dft", "energy_above_hull_meV_per_atom": 98, "band_gap_eV": 1.09, "magnetic_order": "antiferromagnetic"}, "notes_on_the_results": {"notes": ["With 2% less and more volume (steps of 0.02 in ln V), and the shape and atoms relaxed, in the same magnetic order, the pressure changes by +2.94 and −2.68 GPa, which is a bulk modulus of 140 GPa. Each 1% of volume changes a by 0.28%, b by 0.26% and c by 0.59%, and the angles too.", "The r²SCAN+U gap changes by +10 meV when squeezed and by −13 meV when stretched, so dE/d ln V is −0.59 eV and dE/dP is 4.2 meV per GPa.", "The least direct gap changes by −1 meV when squeezed and by −30 meV when stretched. Those make no single slope. The squeezed side alone gives a dE/d ln V of 0.03 eV and the stretched side −1.52, and neither counts as a result.", "The integral of the spin density's size, which is 0.83 μB per atom, changes by −0.51% when squeezed and by +0.52% when stretched, so d ln m/d ln V is 0.26.", "A slope of under 1 eV in the volume is within the method's error, so even its sign is unsure.", "The remaining notes are on the crystal's structure and ground state.", "Learned potentials relaxed some other structures of this formula and put them higher, and DFT didn't calculate them, so one may still be lower."]}, "run_times": {"this_property": ["r²SCAN+U relaxation in a fixed cell, 9 runs (28 atoms, 168 k-points, spin-polarised): from 99 s (2 steps) to 4.2 min (8 steps) on 16 vCPUs, summing to 30 min.", "r²SCAN+U single point with band energies, 3 runs (28 atoms, 168 k-points, spin-polarised): from 69 s to 83 s (both of those: bands at 65 k-points) on 16 vCPUs, summing to 3.8 min.", "Together these used 9.1 vCPU-hours."]}}